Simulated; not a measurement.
{"formula": "La6ZnIn5", "space_group": "Cmmm", "property": "Bader charges", "method": {"name": "r²SCAN, with Bader's analysis of the density", "program": "our DFT code", "known_error": "In our tests on over 100 crystals, our DFT code's and VASP's mean charges of an element differed by 0.01 e in the median, and by about 0.3 e at most, in perchlorates, where our DFT code's match a calculation with all the electrons."}, "notes": ["Sites are numbered by element in the order of the structure's list, and are given only where an element's atoms differ by 0.05 e or more.", "A Bader charge is not an oxidation state: in a salt it's usually smaller, and in an alloy it also counts how the atoms share the space.", "Our own script averages the atoms' charges, and gives any maximum of the density on a bond between two like atoms of a non-metal or metalloid to those atoms.", "Electrons between the atoms, as in an electride, count as an atom's unless the density has a maximum there."], "structure": {"cell": {"a": 5.564, "b": 16.715, "c": 7.849}, "sites": [["La", "4k", 0, 0, 0.243], ["La", "8n", 0, 0.3367, 0.2451], ["Zn", "2b", 0.5, 0, 0], ["In", "2c", 0.5, 0, 0.5], ["In", "4i", 0, 0.1662, 0], ["In", "4j", 0, 0.1684, 0.5]], "relaxed_in": "r²SCAN", "starting_structure": "a calculated one from the Alexandria database"}, "values": {"mean_charges_e": {"La": 1.2, "Zn": -0.98, "In": -1.24}, "charges_of_unlike_sites_e": {"In1": -1.3, "In2": -1.29, "In3": -1.16}, "mean_basin_volumes_Å3": {"La": 26.4, "Zn": 28.5, "In": 35.7}}, "ground_state": {"method": "r²SCAN", "program": "our DFT code", "energy_above_hull_meV_per_atom": 23, "magnetic_order": "none"}, "run_times": {"this_property": ["Our DFT code, r²SCAN single point with Bader charges (12 atoms, 300 k-points): 21 s on 16 vCPUs (AMD EPYC)."]}}